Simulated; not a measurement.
{"material": "amorphous P₁₃Se₈₇", "nominal_atomic_percent": {"P": 13.0, "Se": 87.0}, "how_its_cells_were_made": "A learned potential (a NEP) cooled 6 melts of about 100 atoms (starting temperature 1200 K) at 0.7 K/ps, under 0.3 GPa, and another, PET-MAD, annealed them. VASP, in r²SCAN+rVV10 without spin, then relaxed each glass's atoms and volume at 0 K. The melts were cooled under a load, which was chosen to bring six trial glasses near their measured densities. So fast a quench leaves more disorder than a real glass has, and the composition may really crystallise or unmix.", "cells": 6, "density": {"method": "The volume that VASP's r²SCAN+rVV10 gave after the learned potential's quench.", "known_error": "It was about 4% under the measured density in 32 chalcogenide glasses and films.", "g_per_cm3": 4.01}, "thermal_conductivity": {"method": "Calculated by the harmonic theory of Allen and Feldman, in r²SCAN+rVV10 without spin, by our plane-wave PAW DFT code. That relaxed each cell's atoms again at its volume, to 0.003 eV/Å, and found its force constants by perturbation theory, at 300 eV and Γ. They were interpolated to 4×4×4 wavevectors, with the long-ranged forces of the Born charges. Those forces are left out in cell 3, where the filled and empty levels at that k-point, which may be a defect's, lie within 0.5 eV, and the levels there are smeared by 0.05 eV. A mode's diffusivity sums its couplings to the others by the heat flux, and we gave that sum's delta function a Gaussian's standard deviation of 0.35 to 0.39 meV, which is four spacings of the lower half of the modes. The modes have Bose–Einstein statistics, and the structure is frozen at every temperature. Anharmonicity, the long free paths of sound waves, any electrons' heat and a film's interfaces are left out.", "known_error": "It usually reads low, and it failed its check on changes. For about 35 chalcogenide glasses and films at room temperature, it gave a median of about 0.75 of the measured value, and 0.6 to 1.15 for eight in ten. Most bulk selenides read about 0.7, as did Ge₂Sb₂Te₅, the best-measured film, while one laboratory's films and two Te-rich glasses mostly read high. It followed the changes among bulk Ge–Ga–Se glasses, but among like tellurides it did worse than assuming none. Other temperatures are unchecked, and many such glasses soften or crystallise below 600 K.", "numerical_tests": "In tests on about ten chalcogenide cells, another k-point moved the value at 300 K by up to 4%, and the recommended 500 eV by about 1% at most. Leaving out the Born charges' forces lowered it by 2 to 6%. VASP's force constants, with our own sum, gave 7% more in one cell. Twice the atoms moved GeSe₂'s by −1 ± 3%.", "cautions": ["Some of these results are doubtful; see the notes after them."], "at_300_k_w_per_m_k": 0.14, "its_standard_error_over_the_cells": 0.003, "by_cell_at_300_k_w_per_m_k": {"1": 0.143, "2": 0.136, "3": 0.144, "4": 0.129, "5": 0.148, "6": 0.142}, "thermal_diffusivity_at_300_k_mm2_per_s": 0.109, "by_temperature_w_per_m_k": {"100 K": 0.131, "150 K": 0.136, "200 K": 0.139, "250 K": 0.14, "300 K": 0.14, "400 K": 0.141, "500 K": 0.141, "600 K": 0.142}, "notes_on_the_results": {"cautions": ["In cells 2, 3 and 4, some interpolated modes away from Γ are imaginary, and are left out."]}}, "minimum_thermal_conductivity": {"method": "Cahill and Pohl's formula, for comparison, with the speeds of sound from Voigt's averages of VASP's r²SCAN+rVV10 elastic constants. For those a learned potential proposed how the ions follow a strain.", "known_error": "It reads high. For about 35 chalcogenides, the value at 300 K was a median 1.3 times the measured one, and 1.1 to 2.1 for eight in ten. Such cells' Young's moduli average about 14% under the measured ones, so the speeds are probably a little low.", "longitudinal_and_transverse_speeds_km_per_s": [2.08, 1.1], "at_300_k_w_per_m_k": 0.24, "at_high_temperature_w_per_m_k": 0.25}, "thermodynamics": {"method": "Our harmonic sums over the same r²SCAN+rVV10 modes of our DFT code, at constant volume.", "known_error": "They weren't checked against measurements. They leave out anharmonicity, expansion, the glass transition and the configurational entropy.", "heat_capacity_j_per_g_k": {"100 K": 0.235, "150 K": 0.278, "200 K": 0.301, "250 K": 0.314, "300 K": 0.322, "400 K": 0.33, "500 K": 0.335, "600 K": 0.337}, "vibrational_entropy_at_300_k_j_per_k_and_mole_of_atoms": 42.1, "zero_point_energy_mev_per_atom": 28.0}, "vibrations": {"method": "Our sums over the same harmonic r²SCAN+rVV10 modes and Allen–Feldman diffusivities of our DFT code, with the cells pooled. A participation ratio is 1 where all atoms share a mode's energy equally.", "known_error": "They weren't checked against measurements. In four cells of various glasses, VASP's wavenumbers agreed within about 5 cm⁻¹ (root mean square). So small a cell describes the lowest band poorly, and overstates a localised mode's participation ratio.", "columns": ["per cent of the modes", "their mean diffusivity in mm²/s", "per cent of the conductivity at 300 K", "their mean participation ratio at Γ", "per cent of the infrared intensity at Γ, by the Born charges of cells 1, 2, 4, 5 and 6"], "by_wavenumber_per_cm": {"0 to 50": [19.9, 0.273, 53.1, 0.46, 2.7], "50 to 100": [25.1, 0.14, 34.0, 0.41, 10.3], "100 to 150": [17.0, 0.06, 9.8, 0.28, 10.3], "150 to 200": [4.7, 0.01, 0.4, 0.07, 6.8], "200 to 250": [10.9, 0.012, 1.2, 0.09, 10.4], "250 to 300": [10.6, 0.009, 0.9, 0.08, 9.7], "300 to 350": [4.5, 0.009, 0.3, 0.04, 14.4], "350 to 400": [5.0, 0.007, 0.3, 0.04, 16.9], "400 to 450": [1.2, 0.003, 0.0, 0.02, 5.9], "450 to 500": [0.7, 0.004, 0.0, 0.02, 9.3], "500 to 550": [0.4, 0.002, 0.0, 0.02, 3.3]}}, "dielectric_response": {"method": "Perturbation theory in r²SCAN+rVV10 by our DFT code, on one shifted k-point, with the ions' part from the harmonic modes at Γ. One soft mode can dominate that part in a cell, so these are medians over cells 1, 2, 4, 5 and 6.", "known_error": "These weren't checked against measurements, and defect levels in a quenched cell's gap can inflate them. In 99 chalcogenide cells the electronic constant was a median 6% above that of a method in VASP, and the static one 9%. In cells 4, 5 and 6, the program warned that the k-points may be too few for this response.", "electronic_dielectric_constant": 7.93, "static_dielectric_constant": 12.3, "mean_born_charges_e": {"P": 1.57, "Se": -0.24}}, "run_times": ["r²SCAN+rVV10 relaxation, perturbation theory with a field and Allen–Feldman sums in our DFT code, 5 runs (97 to 104 atoms): 777 to 1,335 s each on 16 vCPUs (AMD EPYC).", "r²SCAN+rVV10 relaxation, perturbation theory and Allen–Feldman sums in our DFT code (104 atoms): 1,294 s on 16 vCPUs (AMD EPYC)."]}